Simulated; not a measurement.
{"fragment": "MoOBr", "formula": "MoOBr", "covered_by": "Si*, 24 in the cell, or 17.7 a nm²", "face": "Mo₃Si(110)", "about": "Part of a network of reactions for the thermal atomic layer deposition of Mo3Si on itself. The slab was cut from the crystal at rev-vdW-DF2's lattice (a = 4.891 Å), and is 6.7 Å thick, with its lowest 44% of atoms held and Si outermost. In rev-vdW-DF2 it had the lowest surface energy of 15 endings of 5 low-index faces that aren't polar, each in its smallest cell, at chemical potentials midway between those of the film's equilibria with its two neighbouring solids. In rev-vdW-DF2's tests of this slab with Cl, CO and an adatom, a finer k-mesh than the energies' moved an energy of adsorption by up to 0.008 eV (0.5%), a wider cell (where the site was the same) by 0.005 eV (0.3%), and more held layers by 0.05 eV (3.1%), where the percentages are of those energies' mean size.", "method": "Plane-wave PAW DFT in our DFT code. rev-vdW-DF2 made the structures and vibrations, from starts that learned potentials proposed, and r²SCAN+rVV10, optB88-vdW and RPBE are single points on those structures. optB88-vdW is close kin to rev-vdW-DF2, so their agreement shows little. RPBE has no dispersion, so it binds large fragments too weakly, to the slab and to each other. A star marks what is adsorbed. Energies are electronic, with no zero-point energy unless they say so. PET-MAD ran with D3 dispersion. The slab is Mo48Si24, with its lowest 32 atoms held, in a cell of 1.35 nm² by 25 Å, with a dipole correction. Its k-mesh is 2×2 shifted for structures and 3×3 shifted for energies, which are extrapolated from a Gaussian smearing of 0.2 eV. Each energy had a search for lower electronic states. rev-vdW-DF2's also tested for a magnet, and the other methods have spin only where it found one. In a bond or a structure the slab's atoms are marked (s) and the layer's (l), and z is from the slab's highest atom under the layer alone. Atoms count as bonded within 1.22 times the sum of their covalent radii plus 0.1 Å, and hollows of different stacking aren't told apart. Wavenumbers are with the slab held still, so by the reduced mass the stretch of a bond to one of its atoms is too low, by up to about half where that atom is much the lighter. The layer is held still too, so the stretch of a heavy atom's bond to one of its light atoms can be several times too low. The layer serves as the surface. Its atoms stay near their places in the lowest arrangement found in which all touch the slab, and none of the slab's moves by over about 1.8 Å. Each energy is taken against that layer alone. Whatever the equation names is added to the whole layer. Whether such a layer would form, or last at a process's temperature, isn't tested here.", "the_layer_alone_in_rev-vdW-DF2": {"copies_by_their_bonds": {"Si to 1 Si": 7, "Si to 3 Mo and 2 Si": 5, "Si to 2 Mo and 2 Si": 4, "Si to 1 Mo": 3, "Si to 2 Mo and 1 Si": 2, "Si to 3 Mo and 1 Si": 2, "Si to 3 Mo and 3 Si": 1}, "contacts_of_bonding_length_between_copies": {"Si–Si": 40}}, "known_errors": ["Against 9 binding energies of H, O and small molecules on Ru, Rh and Ir, derived from measurements, the mean absolute error was 0.33 eV (29% of the mean size) in rev-vdW-DF2, 0.49 (43%) in r²SCAN+rVV10, 0.33 (29%) in optB88-vdW and 0.29 (25%) in RPBE. In rev-vdW-DF2, all of them were too strong. RPBE's error is mostly that of NH₃ and two alkanes, which it binds too weakly or not at all. In rev-vdW-DF2, 7 differences between them of over 0.2 eV (0.61 on average) were 25% off, and 100% had the right sign. So rev-vdW-DF2 missed our pass mark (0.2 eV and 25%, with differences under 50% off and 85% right in sign). Trends between faces are barely tested. No measured case had a halogen, a precursor or a large ligand, or was on Mo or a compound.", "In all 26 whole reactions that were checked against tabulated enthalpies (of metal halides, carbonyls and RuO₄), all four methods put the way from the gaseous precursor to the film too far uphill, by a mean 1.6 to 1.9 eV a molecule (47% to 57% of the mean size). Their spread doesn't show this error, and how it's shared among the steps is unknown.", "That check is of clean faces. Among spectators only two values were checked, water's binding among O on Ru and CO's barrier to burning among O on Rh (with 0.44 of a layer, against the measured 0.5), and the mean absolute error was 0.18 eV (20% of the mean size) in rev-vdW-DF2, 0.33 (37%) in r²SCAN+rVV10, 0.18 (21%) in optB88-vdW and 0.27 (30%) in RPBE. These are too few for a pass.", "A lower arrangement may exist. A fragment that is no step's reactant has seldom had such a start.", "Of 161 random states and tops on covered faces, a search twice as long from another seed found one lower by over 0.1 eV for 29 (18%), by 1.12 eV at most, and only a higher one for 25. It found one for 1 of the 2 that had none.", "In 14 random cases with no spin in the narrower cells, VASP's r²SCAN+rVV10 gave the saddles' heights over their two ends within 0.008 eV of this program's on average (1.0% of their mean size), and 0.04 eV at worst."], "search": "The learned potential PET-MAD relaxed 112 starts, and then 64 changes to the lowest. Another learned potential relaxed the lowest again, with more starts. DFT relaxed 5 of the proposed structures.", "reaction": "MoOBr(g) → MoOBr*", "its_energy_eV": {"covered": {"rev-vdW-DF2": -5.27, "r²SCAN+rVV10": -5.41, "optB88-vdW": -5.16, "RPBE": -4.14, "range": "1.27 eV, 25% of their mean size (0.25 eV without RPBE)", "signs": "agree"}, "clean": {"rev-vdW-DF2": -5.27, "r²SCAN+rVV10": -5.16, "optB88-vdW": -5.16, "RPBE": -3.97}}, "rise_from_the_clean_face_eV": {"rev-vdW-DF2": 0.0, "r²SCAN+rVV10": -0.24, "optB88-vdW": 0.01, "RPBE": -0.17, "range": "0.25 eV, 238% of their mean size (0.25 eV without RPBE)", "signs": "too near zero to tell"}, "in_rev-vdW-DF2": {"bonded": "Mo to 5 Si; O to 1 Si", "bonded_on_the_clean_face": "Mo to 3 Mo and 2 Si; O to 1 Mo and 1 Si", "bonds_to_the_slab_Å": {"Mo1–Si(l)": [2.43, 2.43, 2.6, 2.62, 2.69], "O3–Si(l)": [1.65]}, "own_bonds_Å": {"Mo1–Br2": 2.48, "Mo1–O3": 1.97}, "bader_charge_e": -1.01, "bader_charges_e": {"Mo1": 0.8, "Br2": -0.46, "O3": -1.35}, "work_function_eV": {"the_layer_alone": 4.65, "with_it": 5.01}, "structure_Å": "Mo1 0.00 0.00 3.17; Br2 -1.88 0.66 4.65; O3 1.42 -0.78 4.29; Si(l) -1.29 -1.62 1.90; Si(l) 1.50 -0.04 1.03; Si(l) 0.11 2.31 2.41; Si(l) 2.28 -1.42 3.03; Si(l) -1.06 0.61 0.88"}, "notes_on_the_results": {"doubts": ["MoOBr* moves an atom of the slab or the layer by 1.38 Å, so it doesn't simply lie on the face as that was cut."]}, "run_times": ["a search for a fragment's layers with the learned potential PET-MAD (104 atoms): 2,033 s on 16 vCPUs (AMD EPYC).", "anneals by molecular dynamics, and relaxations with a learned potential, and not DFT (96 atoms): 96 s on one shared H100.", "relaxations with a learned potential, and not DFT, 2 runs (96 to 99 atoms): 3 to 24 s each on one shared H100.", "rev-vdW-DF2 relaxation of a slab in our DFT code, 10 runs (96 to 99 atoms): 84 to 322 s each on 16 vCPUs (AMD EPYC, Intel Xeon).", "rev-vdW-DF2 single point on a slab in our DFT code, with a search for lower electronic states, 4 runs (96 to 99 atoms): 51 to 782 s each on 16 vCPUs (AMD EPYC, Intel Xeon).", "a search for a fragment's poses with the learned potential PET-MAD (99 atoms): 631 s on 16 vCPUs (Intel Xeon).", "r²SCAN+rVV10 single point on a slab in our DFT code, with a search for lower electronic states, 2 runs (96 to 99 atoms): 234 to 280 s each on 16 vCPUs (AMD EPYC, Intel Xeon).", "optB88-vdW single point on a slab in our DFT code, with a search for lower electronic states, 2 runs (96 to 99 atoms): 52 to 88 s each on 16 vCPUs (AMD EPYC).", "RPBE single point on a slab in our DFT code, with a search for lower electronic states, 2 runs (96 to 99 atoms): 39 to 63 s each on 16 vCPUs (AMD EPYC, Intel Xeon).", "rev-vdW-DF2 force constants of an adsorbate by finite differences in our DFT code (99 atoms): 270 s on 16 vCPUs (AMD EPYC)."]}